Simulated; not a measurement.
{"material": "amorphous Si₀.₈Hf₀.₂O₂ on InGaAs₂", "family": "amorphous insulators on silicon, germanium and other cubic channels", "design": {"channel": "InGaAs2", "host": "Si", "guest": "Hf", "share": 0.2, "nitrogen": 0}, "what": "one periodic stack of amorphous Si₀.₈Hf₀.₂O₂ and InGaAs₂(001), with two interfaces", "formula": "Ga24Hf10In24As40O112Si40", "method": "A stack is periodic, with two abrupt interfaces on InGaAs₂(001), and has no native oxide, interlayer, hydrogen or fixed charge. Both of the channel's faces end in Ga and In. The insulator has just enough extra anions to take the electrons of the faces' cut bonds. The channel is an unstrained, ordered cell of eight atoms, and not a random alloy. The insulator was melted and quenched between the faces by the learned potential PET-MAD, with every mass set to 25 u, under restraints that keep the channel whole, its back bonds free of anions, the anions apart and the film unpolarised. Then r²SCAN relaxed it for up to about eight steps at one k-point, with the channel's inner planes held, and lined up the two sides by the potentials at their atoms. The insulator's edges are medians over 6 cells of the glass alone, which PET-MAD quenched and r²SCAN relaxed. They are from PBE0 with 1/ε∞ of exact exchange, in one snapshot of PET-MAD's zero-point and 300 K vibrations. The channel's edges are HSE06's at r²SCAN's lattice, with the valence edge raised as spin–orbit coupling raises r²SCAN's. The code is our DFT code, but for the channel's lattice and spin–orbit shift and the glass's ε∞, which are VASP's.", "check_against_measurements": {"summary": "This method failed its check, against internal photoemission from one group on 12 channels and photoemission from seven groups on silicon. Between channels, a change in the insulator's conduction edge over the channel's valence edge was 0.68 eV off (root mean square), where 0.5 was allowed and predicting no change gives 0.70. A change of insulator was 0.69 eV off for electrons, against 0.64, and 0.87 for holes, against 0.92. Without silica, both were about twice as far off as predicting no change. Against internal photoemission, the conduction edges of insulators other than silica lay 0.5 eV too low on silicon, on average, and 0.5 eV too high on germanium. Barriers for holes were 0.7 eV too high on average, and Al₂O₃'s and HfO₂'s on silicon 0.9 to 2.3 eV too high. Nine of the alloy channels weren't compared, SiGe among them. The channel's gap, which the barrier for electrons subtracts, is unchecked, as are the density, the permittivity and the bonds.", "properties": {}}, "caveats": ["The potential feels no long-range field, and it sets where the ions near the interface end up, and so the interface's dipole. Melting eight pairs again in r²SCAN moved their mean barriers by up to 0.7 eV, and the standard errors leave that out.", "A stack has a gap if r²SCAN gives it over 0.3 eV at its one k-point. The others are averaged in, and the mean is unsound if they are the majority.", "By our own rule, a cell is partly crystallised if its cations' strongest Bragg peak is over half a perfect crystal's. Glassy ones have 0.15 to 0.4 of it, and some lie between.", "The hybrid's gaps of these glasses can miss those of real films by about 2 eV either way. Silica's is 9.9 eV against a measured 8.9 (Afanas'ev and Stesmans, 2000)."], "this_stack": {"electron_barrier_ev": 4.874, "hole_barrier_ev": 3.561, "r2scan_gap_at_one_k_point_ev": 1.499}, "mean_of_all_stacks": {"electron_barrier_ev": 4.551, "hole_barrier_ev": 3.884, "percent_with_a_gap": 90.0}, "partly_crystallised": false, "strongest_bragg_peak_of_the_cations": 0.141, "mean_atom_of_the_channel_faces": {"bonds_to_insulator_anions": 1.875, "bonds_to_insulator_cations": 0.125, "bonds_along_the_face": 0.0, "share_with_under_four_bonds": 0.125}, "largest_force_left_ev_angstrom": 0.101, "quench_ps": 13.8, "structure_from_learned_potential": {"lattice_angstrom": [[11.782, 0.0, 0.0], [0.0, 11.782, 0.0], [0.0, 0.0, 33.604]], "sites_fractional": [["Ga", 0.9823, 0.0057, 0.4243], ["In", 0.2169, 0.2048, 0.4394], ["Ga", 0.0526, 0.5288, 0.4309], ["In", 0.2448, 0.748, 0.4333], ["Ga", 0.5018, 0.0019, 0.432], ["In", 0.6938, 0.2163, 0.4355], ["Ga", 0.4957, 0.5082, 0.443], ["In", 0.7324, 0.7177, 0.4462], ["As", 0.1205, 0.3632, 0.3949], ["As", 0.3789, 0.1276, 0.3925], ["As", 0.1082, 0.8705, 0.3908], ["As", 0.3913, 0.6293, 0.3942], ["As", 0.5948, 0.3748, 0.3952], ["As", 0.8708, 0.144, 0.3906], ["As", 0.6193, 0.8589, 0.3965], ["As", 0.8877, 0.6209, 0.3984], ["Ga", 0.9965, 0.2529, 0.3485], ["In", 0.2483, 0.9974, 0.3496], ["Ga", 0.9938, 0.7446, 0.3494], ["In", 0.2551, 0.4996, 0.3514], ["Ga", 0.4935, 0.2533, 0.3492], ["In", 0.7482, 0.9948, 0.3518], ["Ga", 0.5032, 0.7504, 0.3498], ["In", 0.7467, 0.4925, 0.3534], ["As", 0.1151, 0.125, 0.3068], ["As", 0.385, 0.375, 0.3068], ["As", 0.1151, 0.625, 0.3068], ["As", 0.385, 0.875, 0.3068], ["As", 0.6151, 0.125, 0.3068], ["As", 0.885, 0.375, 0.3068], ["As", 0.6151, 0.625, 0.3068], ["As", 0.885, 0.875, 0.3068], ["Ga", 0.0, 0.0, 0.2629], ["In", 0.25, 0.25, 0.2629], ["Ga", 0.0, 0.5, 0.2629], ["In", 0.25, 0.75, 0.2629], ["Ga", 0.5, 0.0, 0.2629], ["In", 0.75, 0.25, 0.2629], ["Ga", 0.5, 0.5, 0.2629], ["In", 0.75, 0.75, 0.2629], ["As", 0.1151, 0.375, 0.2191], ["As", 0.385, 0.125, 0.2191], ["As", 0.1151, 0.875, 0.2191], ["As", 0.385, 0.625, 0.2191], ["As", 0.6151, 0.375, 0.2191], ["As", 0.885, 0.125, 0.2191], ["As", 0.6151, 0.875, 0.2191], ["As", 0.885, 0.625, 0.2191], ["Ga", 0.0, 0.25, 0.1753], ["In", 0.25, 0.0, 0.1753], ["Ga", 0.0, 0.75, 0.1753], ["In", 0.25, 0.5, 0.1753], ["Ga", 0.5, 0.25, 0.1753], ["In", 0.75, 0.0, 0.1753], ["Ga", 0.5, 0.75, 0.1753], ["In", 0.75, 0.5, 0.1753], ["As", 0.1151, 0.125, 0.1315], ["As", 0.385, 0.375, 0.1315], ["As", 0.1151, 0.625, 0.1315], ["As", 0.385, 0.875, 0.1315], ["As", 0.6151, 0.125, 0.1315], ["As", 0.885, 0.375, 0.1315], ["As", 0.6151, 0.625, 0.1315], ["As", 0.885, 0.875, 0.1315], ["Ga", 0.9983, 0.0015, 0.0876], ["In", 0.2525, 0.246, 0.0893], ["Ga", 0.9982, 0.508, 0.0888], ["In", 0.2458, 0.7556, 0.0866], ["Ga", 0.5012, 0.0003, 0.0879], ["In", 0.7508, 0.2508, 0.0879], ["Ga", 0.5058, 0.5052, 0.0886], ["In", 0.7534, 0.7488, 0.0852], ["As", 0.1262, 0.3875, 0.0501], ["As", 0.3873, 0.125, 0.0451], ["As", 0.1174, 0.8871, 0.0422], ["As", 0.3951, 0.6365, 0.0438], ["As", 0.619, 0.3837, 0.045], ["As", 0.8861, 0.1269, 0.0439], ["As", 0.6285, 0.8935, 0.0405], ["As", 0.8962, 0.6302, 0.0407], ["Ga", 0.0136, 0.2589, 0.0095], ["In", 0.242, 0.0234, 0.9986], ["Ga", 0.0247, 0.7532, 0.9965], ["In", 0.2946, 0.4697, 0.0091], ["Ga", 0.5015, 0.2557, 0.0034], ["In", 0.7262, 0.0567, 0.9945], ["Ga", 0.4828, 0.7919, 0.0051], ["In", 0.7762, 0.4776, 0.0022], ["O", 0.9171, 0.0898, 0.6599], ["O", 0.1825, 0.6369, 0.8995], ["O", 0.8258, 0.7621, 0.4953], ["Si", 0.3943, 0.7752, 0.6322], ["Si", 0.1595, 0.5548, 0.6729], ["Si", 0.7343, 0.4625, 0.8185], ["O", 0.265, 0.7864, 0.6135], ["O", 0.8064, 0.5247, 0.8532], ["O", 0.6045, 0.0862, 0.4578], ["O", 0.8079, 0.0819, 0.5891], ["Si", 0.008, 0.3652, 0.5998], ["Si", 0.8237, 0.5903, 0.7499], ["O", 0.3754, 0.4604, 0.4762], ["Hf", 0.2787, 0.5857, 0.5142], ["O", 0.4171, 0.1628, 0.5136], ["O", 0.5266, 0.9187, 0.7156], ["O", 0.9591, 0.3786, 0.8984], ["O", 0.7466, 0.3411, 0.7385], ["O", 0.8327, 0.1543, 0.7394], ["O", 0.4159, 0.8537, 0.962], ["Si", 0.3386, 0.8959, 0.4981], ["O", 0.0612, 0.3451, 0.5554], ["O", 0.4034, 0.0803, 0.5861], ["Si", 0.3352, 0.2373, 0.7754], ["Hf", 0.9152, 0.3242, 0.7541], ["Si", 0.6273, 0.1419, 0.6632], ["O", 0.8132, 0.5047, 0.9446], ["O", 0.2051, 0.5769, 0.6252], ["Hf", 0.405, 0.9377, 0.7558], ["O", 0.7886, 0.0322, 0.9396], ["O", 0.754, 0.6166, 0.7085], ["O", 0.5154, 0.1888, 0.6416], ["Si", 0.5408, 0.1077, 0.8015], ["O", 0.8667, 0.9372, 0.4507], ["Si", 0.0953, 0.2008, 0.8077], ["O", 0.1554, 0.6817, 0.9789], ["Si", 0.0984, 0.6832, 0.8645], ["O", 0.2867, 0.2655, 0.7327], ["O", 0.4809, 0.5413, 0.7982], ["O", 0.159, 0.5984, 0.4618], ["O", 0.2938, 0.8546, 0.7243], ["O", 0.0663, 0.1156, 0.8443], ["O", 0.1198, 0.349, 0.627], ["Si", 0.7646, 0.7169, 0.6755], ["Si", 0.492, 0.5942, 0.5807], ["O", 0.6448, 0.1787, 0.7848], ["O", 0.6443, 0.7788, 0.6645], ["O", 0.4868, 0.0212, 0.9136], ["O", 0.6059, 0.0803, 0.5508], ["O", 0.2043, 0.2784, 0.4965], ["Si", 0.161, 0.167, 0.9373], ["Si", 0.4699, 0.0665, 0.5433], ["O", 0.5229, 0.7691, 0.7768], ["O", 0.4463, 0.2381, 0.9123], ["O", 0.3037, 0.244, 0.6402], ["Si", 0.3035, 0.8179, 0.8425], ["Si", 0.157, 0.5898, 0.9432], ["O", 0.6527, 0.1769, 0.8985], ["O", 0.6136, 0.4052, 0.8309], ["Si", 0.9251, 0.8312, 0.9104], ["O", 0.9513, 0.8281, 0.9575], ["O", 0.9725, 0.2854, 0.4909], ["O", 0.9523, 0.9341, 0.7438], ["O", 0.427, 0.6083, 0.5382], ["O", 0.4293, 0.5056, 0.6104], ["O", 0.4392, 0.938, 0.5275], ["Si", 0.5214, 0.1411, 0.8934], ["Si", 0.099, 0.0144, 0.5056], ["O", 0.7905, 0.1837, 0.52], ["Si", 0.8679, 0.8928, 0.4966], ["O", 0.9884, 0.7298, 0.8873], ["O", 0.5685, 0.8192, 0.9056], ["O", 0.0179, 0.2945, 0.7069], ["O", 0.8385, 0.8186, 0.6947], ["O", 0.5502, 0.3694, 0.5167], ["O", 0.2104, 0.2795, 0.9158], ["O", 0.0376, 0.136, 0.9203], ["O", 0.0003, 0.9203, 0.5112], ["O", 0.3853, 0.7053, 0.674], ["O", 0.8873, 0.7111, 0.7614], ["Si", 0.932, 0.4373, 0.9402], ["Hf", 0.9552, 0.4452, 0.8451], ["O", 0.1699, 0.7851, 0.8436], ["Si", 0.7439, 0.0779, 0.5467], ["O", 0.139, 0.1031, 0.6939], ["Si", 0.7519, 0.0833, 0.8973], ["O", 0.2339, 0.2035, 0.8056], ["O", 0.0445, 0.3303, 0.8105], ["O", 0.273, 0.4426, 0.5505], ["O", 0.1362, 0.1882, 0.9857], ["Hf", 0.1748, 0.2636, 0.687], ["O", 0.9201, 0.4932, 0.7493], ["O", 0.4563, 0.8933, 0.6431], ["O", 0.1858, 0.6621, 0.7011], ["O", 0.0221, 0.5573, 0.6698], ["O", 0.7368, 0.8683, 0.764], ["O", 0.4987, 0.1341, 0.8454], ["O", 0.4039, 0.2982, 0.581], ["O", 0.6961, 0.9818, 0.8701], ["Si", 0.4784, 0.4251, 0.8239], ["Si", 0.571, 0.8963, 0.6707], ["O", 0.2465, 0.0597, 0.9397], ["O", 0.2357, 0.4433, 0.6794], ["O", 0.8304, 0.3623, 0.8099], ["O", 0.3096, 0.7599, 0.4923], ["O", 0.7337, 0.2109, 0.646], ["O", 0.6081, 0.1728, 0.9809], ["O", 0.7817, 0.9623, 0.5248], ["O", 0.6647, 0.7945, 0.8352], ["Si", 0.6316, 0.8469, 0.7927], ["O", 0.4226, 0.3266, 0.7954], ["Si", 0.8495, 0.1592, 0.6268], ["O", 0.6253, 0.577, 0.4693], ["O", 0.9687, 0.9457, 0.8877], ["O", 0.4222, 0.1175, 0.7722], ["Si", 0.0821, 0.2589, 0.5198], ["O", 0.4815, 0.7163, 0.6019], ["O", 0.955, 0.4936, 0.6013], ["O", 0.5603, 0.9697, 0.7953], ["O", 0.4039, 0.3571, 0.978], ["O", 0.7253, 0.5541, 0.782], ["O", 0.0969, 0.0679, 0.4592], ["O", 0.8339, 0.6604, 0.6381], ["O", 0.815, 0.4083, 0.5364], ["O", 0.265, 0.5038, 0.9491], ["O", 0.0307, 0.1612, 0.7683], ["O", 0.3531, 0.6562, 0.7513], ["Hf", 0.668, 0.4803, 0.5198], ["Si", 0.9574, 0.6052, 0.63], ["Si", 0.4335, 0.6646, 0.7898], ["Si", 0.4073, 0.193, 0.6134], ["O", 0.6428, 0.0064, 0.6565], ["Si", 0.8403, 0.3056, 0.5057], ["O", 0.6142, 0.1678, 0.7101], ["O", 0.8598, 0.1345, 0.8736], ["O", 0.0804, 0.1254, 0.5335], ["Si", 0.86, 0.8354, 0.7423], ["Hf", 0.9833, 0.0814, 0.7152], ["O", 0.6208, 0.5602, 0.5681], ["O", 0.9167, 0.2681, 0.6088], ["Si", 0.3044, 0.7218, 0.7127], ["Si", 0.6819, 0.8478, 0.8795], ["O", 0.0399, 0.5205, 0.9489], ["O", 0.3723, 0.703, 0.8304], ["Si", 0.9846, 0.0806, 0.8807], ["O", 0.0387, 0.7077, 0.6117], ["O", 0.3303, 0.9085, 0.8079], ["O", 0.2216, 0.9577, 0.5124], ["Si", 0.7072, 0.2118, 0.7421], ["O", 0.7913, 0.8046, 0.9029], ["O", 0.7632, 0.3479, 0.4686], ["O", 0.9204, 0.3486, 0.9787], ["O", 0.4071, 0.4313, 0.8652], ["Hf", 0.3872, 0.33, 0.5208], ["Si", 0.4524, 0.8891, 0.9163], ["O", 0.0594, 0.5769, 0.8381], ["Hf", 0.3499, 0.3686, 0.9169], ["O", 0.373, 0.9301, 0.4528], ["Si", 0.171, 0.6927, 0.5991], ["Hf", 0.2901, 0.412, 0.6126], ["O", 0.351, 0.8581, 0.8858], ["O", 0.1811, 0.6636, 0.5531]]}, "structure_after_r2scan": {"lattice_angstrom": [[11.782, 0.0, 0.0], [0.0, 11.782, 0.0], [0.0, 0.0, 33.604]], "sites_fractional": [["Ga", 0.9783, 0.9996, 0.425], ["In", 0.2116, 0.1986, 0.4404], ["Ga", 0.0487, 0.5247, 0.4304], ["In", 0.242, 0.7425, 0.4345], ["Ga", 0.4963, 0.9971, 0.4329], ["In", 0.6908, 0.2099, 0.4372], ["Ga", 0.4909, 0.4995, 0.4444], ["In", 0.7259, 0.7092, 0.4466], ["As", 0.1169, 0.3582, 0.3953], ["As", 0.3755, 0.1258, 0.3935], ["As", 0.1064, 0.8659, 0.3917], ["As", 0.3896, 0.6255, 0.3951], ["As", 0.593, 0.3696, 0.3958], ["As", 0.869, 0.1411, 0.3917], ["As", 0.6157, 0.8545, 0.3974], ["As", 0.8854, 0.6201, 0.3979], ["Ga", 0.994, 0.2498, 0.3487], ["In", 0.246, 0.9947, 0.3504], ["Ga", 0.9923, 0.743, 0.3494], ["In", 0.2524, 0.4961, 0.3523], ["Ga", 0.4913, 0.2499, 0.3495], ["In", 0.7458, 0.9917, 0.3529], ["Ga", 0.5005, 0.748, 0.3502], ["In", 0.7449, 0.49, 0.3541], ["As", 0.1151, 0.125, 0.3068], ["As", 0.385, 0.375, 0.3068], ["As", 0.1151, 0.625, 0.3068], ["As", 0.385, 0.875, 0.3068], ["As", 0.6151, 0.125, 0.3068], ["As", 0.885, 0.375, 0.3068], ["As", 0.6151, 0.625, 0.3068], ["As", 0.885, 0.875, 0.3068], ["Ga", 0.0, 0.0, 0.2629], ["In", 0.25, 0.25, 0.2629], ["Ga", 0.0, 0.5, 0.2629], ["In", 0.25, 0.75, 0.2629], ["Ga", 0.5, 0.0, 0.2629], ["In", 0.75, 0.25, 0.2629], ["Ga", 0.5, 0.5, 0.2629], ["In", 0.75, 0.75, 0.2629], ["As", 0.1151, 0.375, 0.2191], ["As", 0.385, 0.125, 0.2191], ["As", 0.1151, 0.875, 0.2191], ["As", 0.385, 0.625, 0.2191], ["As", 0.6151, 0.375, 0.2191], ["As", 0.885, 0.125, 0.2191], ["As", 0.6151, 0.875, 0.2191], ["As", 0.885, 0.625, 0.2191], ["Ga", 0.0, 0.25, 0.1753], ["In", 0.25, 0.0, 0.1753], ["Ga", 0.0, 0.75, 0.1753], ["In", 0.25, 0.5, 0.1753], ["Ga", 0.5, 0.25, 0.1753], ["In", 0.75, 0.0, 0.1753], ["Ga", 0.5, 0.75, 0.1753], ["In", 0.75, 0.5, 0.1753], ["As", 0.1151, 0.125, 0.1315], ["As", 0.385, 0.375, 0.1315], ["As", 0.1151, 0.625, 0.1315], ["As", 0.385, 0.875, 0.1315], ["As", 0.6151, 0.125, 0.1315], ["As", 0.885, 0.375, 0.1315], ["As", 0.6151, 0.625, 0.1315], ["As", 0.885, 0.875, 0.1315], ["Ga", 0.9987, 0.9993, 0.0873], ["In", 0.2525, 0.2459, 0.0891], ["Ga", 0.9988, 0.5063, 0.0882], ["In", 0.2468, 0.7532, 0.0861], ["Ga", 0.5012, 0.9995, 0.0877], ["In", 0.7515, 0.2491, 0.0877], ["Ga", 0.5054, 0.5041, 0.0888], ["In", 0.7527, 0.7483, 0.0849], ["As", 0.1258, 0.3852, 0.049], ["As", 0.3869, 0.1235, 0.0446], ["As", 0.113, 0.8795, 0.0412], ["As", 0.3951, 0.6306, 0.0432], ["As", 0.6153, 0.3797, 0.0454], ["As", 0.8852, 0.1228, 0.0435], ["As", 0.6265, 0.8914, 0.0401], ["As", 0.891, 0.6242, 0.0401], ["Ga", 0.0142, 0.2538, 0.0095], ["In", 0.2404, 0.0182, 0.0001], ["Ga", 0.0235, 0.738, 0.9961], ["In", 0.2911, 0.4684, 0.0065], ["Ga", 0.4999, 0.2533, 0.002], ["In", 0.7238, 0.0534, 0.9937], ["Ga", 0.4846, 0.7834, 0.0047], ["In", 0.773, 0.4679, 0.0014], ["O", 0.9096, 0.0797, 0.6617], ["O", 0.1719, 0.6472, 0.9037], ["O", 0.8244, 0.752, 0.4944], ["Si", 0.384, 0.7644, 0.6318], ["Si", 0.1538, 0.5444, 0.6736], ["Si", 0.7367, 0.4564, 0.8198], ["O", 0.2543, 0.7757, 0.6136], ["O", 0.8184, 0.5119, 0.8535], ["O", 0.6007, 0.0794, 0.4588], ["O", 0.8085, 0.0694, 0.5884], ["Si", 0.0052, 0.352, 0.6014], ["Si", 0.8156, 0.584, 0.7492], ["O", 0.3693, 0.448, 0.476], ["Hf", 0.2729, 0.5744, 0.5143], ["O", 0.4125, 0.1526, 0.5155], ["O", 0.5231, 0.9069, 0.7143], ["O", 0.9531, 0.3562, 0.8985], ["O", 0.7387, 0.3233, 0.7371], ["O", 0.8425, 0.1447, 0.7453], ["O", 0.4194, 0.8347, 0.9602], ["Si", 0.3348, 0.8876, 0.4994], ["O", 0.0597, 0.3329, 0.5572], ["O", 0.4034, 0.0722, 0.5884], ["Si", 0.3382, 0.226, 0.777], ["Hf", 0.9062, 0.3205, 0.753], ["Si", 0.6259, 0.1252, 0.6633], ["O", 0.8018, 0.4867, 0.9426], ["O", 0.198, 0.5656, 0.6257], ["Hf", 0.4023, 0.9261, 0.7547], ["O", 0.7855, 0.019, 0.9395], ["O", 0.7401, 0.6085, 0.7092], ["O", 0.5101, 0.1787, 0.6462], ["Si", 0.5397, 0.0918, 0.802], ["O", 0.8617, 0.9308, 0.4506], ["Si", 0.1021, 0.1772, 0.8063], ["O", 0.1513, 0.6521, 0.984], ["Si", 0.0991, 0.6661, 0.8629], ["O", 0.2878, 0.2508, 0.7342], ["O", 0.4798, 0.5259, 0.7957], ["O", 0.1553, 0.5925, 0.4614], ["O", 0.2908, 0.844, 0.7232], ["O", 0.0692, 0.1045, 0.8458], ["O", 0.1156, 0.3375, 0.6292], ["Si", 0.7545, 0.7037, 0.6744], ["Si", 0.4863, 0.5861, 0.5802], ["O", 0.6452, 0.1622, 0.7861], ["O", 0.6348, 0.7649, 0.6626], ["O", 0.4874, 0.0063, 0.9147], ["O", 0.6029, 0.0698, 0.5519], ["O", 0.199, 0.2686, 0.4976], ["Si", 0.1591, 0.154, 0.9373], ["Si", 0.4667, 0.0569, 0.5451], ["O", 0.5256, 0.7541, 0.7745], ["O", 0.4435, 0.223, 0.9127], ["O", 0.303, 0.2383, 0.6411], ["Si", 0.3066, 0.8006, 0.8412], ["Si", 0.1476, 0.5776, 0.9434], ["O", 0.6509, 0.1626, 0.8984], ["O", 0.6159, 0.4021, 0.8335], ["Si", 0.9266, 0.8117, 0.9056], ["O", 0.9647, 0.7975, 0.9514], ["O", 0.9675, 0.2757, 0.4925], ["O", 0.9506, 0.9207, 0.7402], ["O", 0.4224, 0.5954, 0.5373], ["O", 0.4241, 0.4985, 0.6104], ["O", 0.4344, 0.9289, 0.5292], ["Si", 0.5194, 0.126, 0.8937], ["Si", 0.0943, 0.0052, 0.5062], ["O", 0.7844, 0.1717, 0.5193], ["Si", 0.8637, 0.8835, 0.4961], ["O", 0.9789, 0.7178, 0.876], ["O", 0.5677, 0.8048, 0.902], ["O", 0.0202, 0.2716, 0.7116], ["O", 0.8315, 0.8045, 0.6923], ["O", 0.5463, 0.3618, 0.5168], ["O", 0.208, 0.2644, 0.9144], ["O", 0.0354, 0.1187, 0.9216], ["O", 0.9959, 0.9105, 0.5107], ["O", 0.3775, 0.6919, 0.6731], ["O", 0.8827, 0.7022, 0.7596], ["Si", 0.9232, 0.424, 0.9386], ["Hf", 0.959, 0.4205, 0.8451], ["O", 0.1753, 0.7598, 0.8397], ["Si", 0.7406, 0.066, 0.5469], ["O", 0.1398, 0.0927, 0.6877], ["Si", 0.751, 0.0696, 0.8968], ["O", 0.2392, 0.203, 0.8094], ["O", 0.0315, 0.2993, 0.8053], ["O", 0.2696, 0.4318, 0.5513], ["O", 0.1355, 0.1807, 0.9856], ["Hf", 0.1769, 0.252, 0.688], ["O", 0.9107, 0.4861, 0.7459], ["O", 0.4456, 0.8822, 0.6429], ["O", 0.1795, 0.6518, 0.7018], ["O", 0.0163, 0.5462, 0.6704], ["O", 0.7342, 0.8604, 0.761], ["O", 0.4965, 0.1159, 0.8459], ["O", 0.4057, 0.2894, 0.5824], ["O", 0.6972, 0.9685, 0.8691], ["Si", 0.4809, 0.4144, 0.8238], ["Si", 0.5631, 0.8832, 0.669], ["O", 0.246, 0.0483, 0.9408], ["O", 0.2316, 0.4345, 0.6807], ["O", 0.8272, 0.3537, 0.8087], ["O", 0.3061, 0.7516, 0.4936], ["O", 0.7271, 0.1969, 0.644], ["O", 0.6113, 0.1748, 0.9805], ["O", 0.7756, 0.9506, 0.5242], ["O", 0.6697, 0.782, 0.8326], ["Si", 0.6319, 0.8341, 0.7905], ["O", 0.4316, 0.3118, 0.7957], ["Si", 0.8459, 0.1458, 0.627], ["O", 0.622, 0.5676, 0.47], ["O", 0.9685, 0.9316, 0.8866], ["O", 0.4213, 0.1043, 0.773], ["Si", 0.0772, 0.248, 0.521], ["O", 0.4703, 0.7094, 0.6002], ["O", 0.9506, 0.4795, 0.602], ["O", 0.5581, 0.9545, 0.7946], ["O", 0.4028, 0.3541, 0.9762], ["O", 0.7243, 0.5477, 0.7836], ["O", 0.093, 0.0599, 0.46], ["O", 0.8246, 0.6419, 0.6383], ["O", 0.8089, 0.3947, 0.5389], ["O", 0.253, 0.4875, 0.946], ["O", 0.0718, 0.1097, 0.7673], ["O", 0.35, 0.6468, 0.7512], ["Hf", 0.6651, 0.4708, 0.5208], ["Si", 0.9503, 0.5913, 0.6304], ["Si", 0.4359, 0.6512, 0.7883], ["Si", 0.4076, 0.1855, 0.6154], ["O", 0.6354, 0.9911, 0.6531], ["Si", 0.8353, 0.2951, 0.5072], ["O", 0.6268, 0.1374, 0.7112], ["O", 0.8598, 0.1212, 0.8737], ["O", 0.0749, 0.1147, 0.5346], ["Si", 0.8562, 0.8252, 0.7394], ["Hf", 0.9908, 0.0716, 0.7156], ["O", 0.6158, 0.5527, 0.5683], ["O", 0.9137, 0.2551, 0.6097], ["Si", 0.2994, 0.7105, 0.7124], ["Si", 0.6828, 0.8339, 0.8773], ["O", 0.0261, 0.5152, 0.9441], ["O", 0.3828, 0.6897, 0.8303], ["Si", 0.9845, 0.0668, 0.8809], ["O", 0.0296, 0.6944, 0.6117], ["O", 0.3307, 0.8918, 0.8065], ["O", 0.217, 0.949, 0.513], ["Si", 0.7113, 0.1915, 0.7438], ["O", 0.7903, 0.7902, 0.902], ["O", 0.7605, 0.3415, 0.4701], ["O", 0.9184, 0.3431, 0.9794], ["O", 0.4065, 0.4199, 0.8645], ["Hf", 0.3844, 0.3197, 0.5224], ["Si", 0.4528, 0.8737, 0.9146], ["O", 0.0737, 0.545, 0.8422], ["Hf", 0.3473, 0.3545, 0.9155], ["O", 0.3696, 0.9225, 0.4541], ["Si", 0.1622, 0.6804, 0.5993], ["Hf", 0.2872, 0.4036, 0.6132], ["O", 0.3494, 0.8461, 0.8845], ["O", 0.1747, 0.6502, 0.5534]]}, "definitions": "The barrier for holes is the channel's valence edge less the insulator's, and that for electrons is the insulator's conduction edge less the channel's. By our own rule, the glass's valence edge passes over one filled level for every 20 anions, which in oxides usually puts it 0.2 to 0.7 eV under the highest, and with nitrogen can put it further. Its conduction edge passes over up to as many empty levels that are spread over fewer than ten atoms.", "run_times": ["r²SCAN and HSE06 on the channel's crystal in our DFT code (8 atoms): 279 s on 16 vCPUs (AMD EPYC).", "melt, quench and vibrations of the glass with PET-MAD, 6 runs (105 atoms): 878 to 936 s each on 4 vCPUs (Intel Xeon).", "r²SCAN relaxation of the glass in our DFT code, 6 runs (105 atoms): 92 to 231 s each on 16 vCPUs (AMD EPYC, Intel Xeon).", "levels of the glass in our DFT code, once with HSE06 and twice with dielectric-dependent PBE0, 6 runs (105 atoms): 227 to 608 s each on 16 vCPUs (AMD EPYC, Intel Xeon).", "melt and quench of the insulator on the channel with PET-MAD, 10 runs (250 atoms): 634 to 1,808 s each on 16 vCPUs (AMD EPYC, Intel Xeon).", "r²SCAN relaxation of the stack in our DFT code, 10 runs (250 atoms): 285 to 564 s each on 16 vCPUs (AMD EPYC, Intel Xeon)."]}